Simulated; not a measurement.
{"formula": "KAg2YF6", "space_group": "R3", "property": "spin–orbit splittings at the band edges", "method": {"name": "r²SCAN with spin–orbit coupling", "program": "dft", "known_error": "In our tests on 11 semiconductors with no atom heavier than tellurium, r²SCAN's split-off energies were typically 5% under the measured ones (in Carrier and Wei, arXiv:cond-mat/0403409), while its gaps are usually too narrow, and its spin splittings have had only one test against measurement (Sakano et al., arXiv:1205.3005)."}, "notes": ["The bands, and so the gap, were made self-consistent with spin–orbit coupling, with no atom moved.", "Coordinates of k are in the reciprocal axes of the conventional cell.", "The remaining notes are on the crystal's structure and ground state.", "r²SCAN puts Cu's and Ag's filled d levels too high, so such a compound's gap is typically 1 to 2 eV too narrow, and can close."], "structure": {"cell": {"a": 6.183, "c": 15.695}, "sites": [["K", "3a", 0, 0, 0], ["Ag", "3a", 0, 0, 0.2206], ["Ag", "3a", 0, 0, 0.7261], ["Y", "3a", 0, 0, 0.5079], ["F", "9b", 0.0363, 0.3443, 0.1096], ["F", "9b", 0.0705, 0.6792, 0.2651]], "relaxed_in": "r²SCAN", "starting_structure": "a calculated one from the Alexandria database"}, "values": {"r²SCAN_gap_without_the_coupling_eV": 2.74, "r²SCAN_gap_with_the_coupling_eV": 2.63, "valence_top_at": "near k = (0.17, 0, 0.17)", "conduction_bottom_at": "Γ", "valence_spin_splitting_meV": 140, "conduction_spin_splitting_meV": 0, "conduction_spin_splitting_coefficient_α_eV_Å": "under 0.05"}, "ground_state": {"method": "r²SCAN", "program": "dft", "energy_above_hull_meV_per_atom": 89, "magnetic_order": "none"}, "notes_on_the_results": {"notes": ["Without the coupling, neither edge is a threefold level that lies clear of the other bands, so no split-off energy is given.", "Spins at the valence edge: the next level's spin isn't opposed to the edge's. The edge and the nearest level with an opposed spin lie 138 meV apart. The edge is a valley away from the k-points at which time reversal makes them meet, so it has no linear coefficient. Of such points the band comes nearest to the edge at Γ, 11 meV lower, near which its branches part by 2αk, with α of 0.08 eV Å across [0 0 1] and under 0.05 along it.", "Spins at the conduction edge: the band's two branches lie within 1 meV of each other. Near Γ they have no splitting that is linear in k, or one with a coefficient under 0.05 eV Å."]}, "run_times": {"this_property": ["r²SCAN+SOC single point with band energies (10 atoms, 4×4×4 k-mesh, with a search for the band edges over many further k-points): 24 s on 16 vCPUs (Intel Xeon)."]}}